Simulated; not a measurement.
{"formula": "Ni3OF5", "space_group": "Amm2", "property": "magnetic ground state among collinear orders", "method": {"name": "r²SCAN+U (U = 2.4 eV on Ni)", "program": "dft", "known_error": "On oxides and halides with a U in our tests, it told rightly whether a magnet has a net moment or is an antiferromagnet in 158 of 184, missed measured ordered moments by 0.3 μB on average, and gave an order to 10 of 11 that really have none. Its competing phases and elements may have used any of our builds. Put on one zero, their energies agreed within 0.13 meV per atom in nine of ten, but about one magnetic run in fifty ended in another state."}, "notes": ["The moments are spins alone, and a site's is that within a sphere whose radius is about 0.4 of its atom's shortest bond.", "A label such as Ni1 counts that element's sites, in the structure's order.", "In our tests on five chlorides and bromides, the gap in r²SCAN with a U was up to 1.5 eV too narrow. We have tested no fluoride, whose gap may be several eV too narrow."], "caution": "Some of these results are doubtful; see the notes after them.", "values": {"magnetic_order": "antiferromagnetic", "kind_of_order_is_decided_in_this_method": true, "net_moment_μB_per_formula_unit": 0.0, "site_moments_μB": {"Ni1": [1.75, -1.75], "Ni2": [1.81, -1.81], "Ni3": [1.78, -1.78], "Ni4": [1.79, -1.79], "O": [0.79, -0.79], "F1": [0.09, -0.09], "F2": [0.08, -0.08], "F3": [0.09, -0.09]}, "list_of_orders": [{"order": "the ground state's order (spins opposed in none of the Ni2–Ni3 pairs at 3.02 Å, none of the Ni1–Ni4 pairs at 3.06 Å, none of the Ni1–Ni3 pairs at 3.62 Å, all of the Ni3–Ni4 pairs at 3.64 Å, all of the Ni2–Ni4 pairs at 3.66 Å, all of the Ni1–Ni3 pairs at 3.68 Å and none of the Ni3–Ni4 pairs at 3.69 Å)", "energy_meV_per_magnetic_atom": -16.5}, {"order": "spins opposed in none of the Ni2–Ni3 pairs at 3.02 Å, all of the Ni1–Ni4 pairs at 3.06 Å, half of the Ni1–Ni3 pairs at 3.62 Å, half of the Ni3–Ni4 pairs at 3.64 Å, half of the Ni2–Ni4 pairs at 3.66 Å, half of the Ni1–Ni3 pairs at 3.68 Å and all of the Ni3–Ni4 pairs at 3.69 Å", "energy_meV_per_magnetic_atom": -14.9}, {"order": "spins opposed in none of the Ni2–Ni3 pairs at 3.02 Å, none of the Ni1–Ni4 pairs at 3.06 Å, half of the Ni1–Ni3 pairs at 3.62 Å, half of the Ni3–Ni4 pairs at 3.64 Å, half of the Ni2–Ni4 pairs at 3.66 Å, half of the Ni1–Ni3 pairs at 3.68 Å and all of the Ni3–Ni4 pairs at 3.69 Å", "energy_meV_per_magnetic_atom": -14.6}, {"order": "parallel spins", "energy_meV_per_magnetic_atom": 0}, {"order": "spins opposed in all of the Ni2–Ni3 pairs at 3.02 Å, all of the Ni1–Ni4 pairs at 3.06 Å, all of the Ni1–Ni3 pairs at 3.62 Å, none of the Ni3–Ni4 pairs at 3.64 Å, all of the Ni2–Ni4 pairs at 3.66 Å, all of the Ni1–Ni3 pairs at 3.68 Å and none of the Ni3–Ni4 pairs at 3.69 Å", "energy_meV_per_magnetic_atom": 15.2}]}, "structure": {"cell": {"a": 9.164, "b": 6.65, "c": 6.508}, "sites": [["Ni", "2a", 0, 0, 0], ["Ni", "2b", 0.5, 0, 0.4969], ["Ni", "4c", 0.1712, 0, 0.4986], ["Ni", "4c", 0.3332, 0, 0.0178], ["O", "4c", 0.3336, 0, 0.3112], ["F", "2a", 0, 0, 0.3046], ["F", "2a", 0, 0, 0.6944], ["F", "4c", 0.3348, 0, 0.7095], ["F", "4e", 0.5, 0.1978, 0.0085], ["F", "8f", 0.1664, 0.1976, 0.0039]], "relaxed_in": "r²SCAN+U (U = 2.4 eV on Ni)", "starting_structure": "a calculated one from the Alexandria database"}, "ground_state": {"method": "r²SCAN+U", "program": "dft", "energy_above_hull_meV_per_atom": 68}, "notes_on_the_results": {"notes": ["By their coarse meshes of k-points, the list's energies can be several meV off.", "Spins are parallel out to 3.62 Å, and opposed in all of the Ni3–Ni4 pairs at 3.64 Å and in all of the Ni2–Ni4 pairs at 3.66 Å. The spins form alternating (010) layers, 3.3 Å apart.", "This is the lowest state found from 37 collinear starts. The list's distances and energies, per Ni, are from rougher runs with fewer k-points, on the structure relaxed from parallel spins. With the two compared states relaxed and with the full k-points, this state lies 16.7 meV per Ni below parallel spins. The list leaves out further states, from −13.7 up."]}}